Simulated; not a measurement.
{"formula": "NiB2O4", "space_group": "I-42d", "property": "magnetic ground state among collinear orders", "method": {"name": "r²SCAN+U (U = 2.4 eV on Ni)", "program": "dft", "known_error": "On oxides and halides with a U in our tests, it told rightly whether a magnet has a net moment or is an antiferromagnet in 158 of 184, missed measured ordered moments by 0.3 μB on average, and gave an order to 10 of 11 that really have none. Its competing phases and elements may have used any of our builds. Put on one zero, their energies agreed within 0.13 meV per atom in nine of ten, but about one magnetic run in fifty ended in another state."}, "notes": ["The moments are spins alone, and a site's is that within a sphere whose radius is about 0.4 of its atom's shortest bond.", "A label such as Ni1 counts that element's sites, in the structure's order.", "In our tests on oxides of divalent Mn or Ni, the gap in r²SCAN with a U was mostly too narrow, by up to 1.8 eV."], "caution": "Some of these results are doubtful; see the notes after them.", "structure": {"cell": {"a": 11.58, "c": 5.653}, "sites": [["Ni", "4a", 0, 0, 0], ["Ni", "8d", 0.418, 0.25, 0.125], ["B", "8d", 0.9994, 0.25, 0.125], ["B", "16e", 0.1486, 0.6851, 0.4468], ["O", "8d", 0.2508, 0.25, 0.125], ["O", "8d", 0.5859, 0.25, 0.125], ["O", "16e", 0.0696, 0.6604, 0.2462], ["O", "16e", 0.0732, 0.1861, 0.2945]], "relaxed_in": "r²SCAN+U (U = 2.4 eV on Ni)", "starting_structure": "a calculated one from the Open Quantum Materials Database"}, "values": {"magnetic_order": "ferrimagnetic", "kind_of_order_is_decided_in_this_method": false, "net_moment_μB_per_formula_unit": 1.33, "magnetisation_T": 0.25, "site_moments_μB": {"Ni1": [1.7, -1.7], "Ni2": 1.68, "O2": 0.03, "O3": [0.04, -0.04], "O4": 0.04}, "list_of_orders": [{"order": "the ground state's order (spins opposed in half of the Ni1–Ni2 pairs at 3.71 Å, none of the Ni2–Ni2 pairs at 4.53 Å and none at 4.81 Å)", "energy_meV_per_magnetic_atom": -0.8}, {"order": "spins opposed in half of the Ni1–Ni2 pairs at 3.71 Å, half of the Ni2–Ni2 pairs at 4.53 Å and half at 4.81 Å", "energy_meV_per_magnetic_atom": -0.6}, {"order": "spins opposed in half of the Ni1–Ni2 pairs at 3.71 Å, half of the Ni2–Ni2 pairs at 4.53 Å and all at 4.81 Å", "energy_meV_per_magnetic_atom": -0.6}, {"order": "parallel spins", "energy_meV_per_magnetic_atom": 0}, {"order": "spins opposed in all of the Ni1–Ni2 pairs at 3.71 Å, none of the Ni2–Ni2 pairs at 4.53 Å and none at 4.81 Å", "energy_meV_per_magnetic_atom": 0.2}]}, "ground_state": {"method": "r²SCAN+U", "program": "dft", "energy_above_hull_meV_per_atom": 31}, "notes_on_the_results": {"notes": ["By their coarse meshes of k-points, the list's energies can be several meV off.", "The crystal lies 31 meV per atom above another structure of this formula, a measured one (COD 1510786) in space group C2/c.", "The magnetic order is undecided, since the lowest states are too close to rank with confidence. One of them has opposed spins and no net moment, and the values are for another. Spins are opposed in half of the Ni1–Ni2 pairs at 3.71 Å and in none of the Ni2–Ni2 pairs at 4.53 Å.", "This is the lowest state found from 15 collinear starts. The list's distances and energies, per Ni, are from rougher runs with fewer k-points, on the structure relaxed from parallel spins. With the full k-points, and relaxed only where that promised a gain, this state lies 0.8 meV per Ni below parallel spins. Relaxing this order promised next to no gain, so its structure is the one to which the parallel start relaxed. The gap depends on the order: in r²SCAN+U and on the same k-points, another state, with opposed spins and no net moment, has a gap that is 0.23 eV wider. In the rougher runs, an opposed order at −0.6 meV per Ni has a gap in r²SCAN+U that is 0.32 eV wider than parallel spins'. The list leaves out further states, from −0.6 up.", "The electrons with a U may settle in several states, and this is the lowest that a search found in this cell."]}}